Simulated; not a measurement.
{"formula": "C6H18Cl4MnN2", "space_group": "P2_1/c", "property": "altermagnetism and spin splitting", "method": {"name": "r²SCAN+rVV10", "program": "dft", "known_error": "Its classing of a given order agreed with a second analysis for all 137 antiferromagnets in our tests, and r²SCAN overstated the largest splitting by 40% in the one metal that we set against photoemission (Yang et al., arXiv:2405.12575)."}, "notes": ["These values belong to the calculated collinear order, which may well not be the real one, and another order would have others.", "In the calculated order, spins are opposed in all of the Mn–Mn pairs at 5.05 Å and in none at 7.04 Å. The real crystal's pattern can be another.", "A mean splitting is over a k-mesh with points where symmetry allows no splitting, which in our tests made it typically 5% too low, and can hide most of a small one.", "The remaining notes are on the crystal's structure and ground state.", "Without a U, the gap in r²SCAN+rVV10 of a compound with moments on an open d shell can be several times too narrow.", "r²SCAN+rVV10 can choose the wrong magnetic order, or give one to a crystal that really has none."], "caution": "Some of these results are doubtful; see the notes after them.", "values": {"is_altermagnet": true, "largest_spin_moment_within_a_sphere_μB": 4.39, "wave_type": "d", "mean_splitting_in_the_top_1_eV_of_filled_states_eV": 0.005, "mean_splitting_in_the_bottom_1_eV_of_empty_states_eV": 0.004, "largest_splitting_in_those_filled_states_eV": 0.015, "is_clearly_below_other_sorts_of_order": false, "best_other_order_less_best_altermagnet_meV_per_magnetic_atom": 0.0}, "structure": {"cell": {"a": 13.381, "b": 7.234, "c": 7.036, "beta": 92.97}, "sites": [["N", "4e", 0.1715, 0.0171, 0.4938], ["H", "4e", 0.1134, 0.5515, 0.0542], ["H", "4e", 0.1614, 0.0088, 0.3478], ["H", "4e", 0.1679, 0.156, 0.528], ["H", "4e", 0.267, 0.7102, 0.0196], ["H", "4e", 0.2736, 0.5553, 0.2146], ["H", "4e", 0.3475, 0.028, 0.3184], ["H", "4e", 0.3532, 0.1828, 0.5115], ["H", "4e", 0.4566, 0.695, 0.0096], ["H", "4e", 0.4638, 0.5367, 0.1991], ["Mn", "2a", 0, 0, 0], ["C", "4e", 0.2693, 0.5644, 0.0596], ["C", "4e", 0.3557, 0.0359, 0.4739], ["C", "4e", 0.4556, 0.5469, 0.0434], ["Cl", "4e", 0.0192, 0.7287, 0.2308], ["Cl", "4e", 0.1842, 0.0447, 0.0311]], "relaxed_in": "r²SCAN+rVV10", "starting_structure": "a measured one from the Crystallography Open Database"}, "ground_state": {"method": "r²SCAN+rVV10", "program": "dft", "energy_above_hull_meV_per_atom": 47, "magnetic_order": "antiferromagnetic"}, "notes_on_the_results": {"notes": ["It is an altermagnet, of d-wave type. No translation or inversion takes one spin's atoms to the other's, but a twofold screw rotation does. So the two spins' bands are split, with a sign that changes across two surfaces through Γ. Of the orders that were searched, the best that isn't an altermagnet lies within 0.5 meV per Mn of it, which is too close to rank. That compares the best order of each sort on the structure and k-points of the search's rougher runs, and so leaves out what each gains by relaxing. The two oppose about the same shares of the near pairs of spins, so a list of orders by those shares may show them as one. An order that alternates from cell to cell is no altermagnet. For each of the 7 distinct ways to double the cell, the one that is most like this order was also run, with no atom moved from this order's own relaxed structure. The lowest of those, which alternates across the (100) planes, lies within 0.5 meV per Mn of it, which is too close to rank. The energy that is given for the best other order counts the lowest of the doubled cells too.", "The splittings leave out spin–orbit coupling, and are between each band and the same band of the other spin at its k-point. The largest splitting found in the top 1 eV of the filled states is 0.015 eV, between −0.44 and −0.42 eV from the valence top, at a point near k = (0, 0.3, 0.17). Bands are paired in order of energy, which understates a splitting where they cross. Here k is in the reciprocal axes of the conventional cell."]}, "run_times": {"this_property": ["r²SCAN+rVV10 single point, 8 runs (spin-polarised): from 25 s (62 atoms, 32 k-points) to 48 s (124 atoms, 16 k-points) on 16 vCPUs (AMD EPYC), summing to 5.0 min."]}}